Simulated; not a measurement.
{"series": "abstraction by a radical, as the crystal changes (reaction: NH₂(g) + H* → NH₃(g); face: (000-1); cover of the other sites: H)", "what_changes": "the crystal", "about": "These values are gathered from the members' own records, and the series may have further members that aren't given here. A pair of members is compared in the methods that have both. The methods disagree on it if two put it in opposite orders, each by more than any stated margin, and it's otherwise too close to tell if one is within that margin. Signs are counted likewise. A percentage is null where the mean size is within the margin. Agreement between methods doesn't show that they're right.", "quantities": [{"quantity": "the barrier from the lowest earlier minimum on the surface to the saddle, in eV", "methods_and_checks": [{"for": ["4H-SiC, at a surface C atom"], "about": "Plane-wave PAW DFT on slabs in VASP 6.6.1, with no zero-point terms. A learned potential proposed the structures, r²SCAN+rVV10 converged them, and any other method is a single point on those. This sort of step missed our check against measurements. Against 3 measured activation energies for an H atom to take hydrogen from silicon or diamond, with zero-point terms added and the lowest of our mechanisms for each, r²SCAN+rVV10 was off by 0.15 eV on average (131% of their mean size), and too low in each. Most of that error is diamond's, as silicon has almost no barrier. These checks, and any counts of repeated searches, are from calculations in our DFT code, another code. On our DFT code's structures for 81 cases, VASP's barriers and energies differed from that code's by a mean 0.016 eV in r²SCAN+rVV10 (1.4% of their mean size), by 0.009 eV or less in HSE06-D3(BJ) and RPBE (under 1%), and by 0.031 eV in rev-vdW-DF2 (3%). In the 38 quickest of 64 cases that were repeated whole, r²SCAN+rVV10's values differed by a median 0.013 eV (1%). But three of those searches ended with another path or site, and had values up to fourfold, or 1.5 eV, apart. RPBE has no dispersion term, so can put a state that dispersion binds, as it does a large adsorbed molecule, far too high. The methods' agreement is therefore also counted without it. A value “on a cluster” is a hybrid's on the slab, corrected to the named method on a cluster that is cut from it, and so isn't independent of that hybrid's."}, {"for": ["AlN, at a surface N atom, with one top atom in four uncovered"], "about": "Plane-wave PAW DFT on slabs in VASP 6.6.1, with no zero-point terms. A learned potential proposed the structures, r²SCAN+rVV10 converged them, and any other method is a single point on those. This sort of step missed our check against measurements. Against 3 measured activation energies for an H atom to take hydrogen from silicon or diamond, with zero-point terms added and the lowest of our mechanisms for each, r²SCAN+rVV10 was off by 0.15 eV on average (131% of their mean size), and too low in each. Most of that error is diamond's, as silicon has almost no barrier. These checks, and any counts of repeated searches, are from calculations in our DFT code, another code. On our DFT code's structures for 81 cases, VASP's barriers and energies differed from that code's by a mean 0.016 eV in r²SCAN+rVV10 (1.4% of their mean size), by 0.009 eV or less in HSE06-D3(BJ) and RPBE (under 1%), and by 0.031 eV in rev-vdW-DF2 (3%). In the 38 quickest of 64 cases that were repeated whole, r²SCAN+rVV10's values differed by a median 0.013 eV (1%). But three of those searches ended with another path or site, and had values up to fourfold, or 1.5 eV, apart. RPBE has no dispersion term, so can put a state that dispersion binds, as it does a large adsorbed molecule, far too high. The methods' agreement is therefore also counted without it."}], "members": [{"member": "4H-SiC, at a surface C atom", "r²SCAN+rVV10": 0.08, "CCSD(T) on a cluster": 0.3, "HSE06-D3(BJ)": 0.15, "rev-vdW-DF2": -0.05, "RPBE": 0.07, "ωB97M-V on a cluster": 0.3}, {"member": "AlN, at a surface N atom, with one top atom in four uncovered", "note": "Its own record lists a doubt. It counts from the gas bound at another site.", "r²SCAN+rVV10": 0.48, "HSE06-D3(BJ)": 0.5, "rev-vdW-DF2": 0.44, "RPBE": 0.33}], "agreement": {"margin": 0.03, "all methods but CCSD(T) on a cluster and RPBE and ωB97M-V on a cluster": {"on_each_member's_sign": {"agree": 1, "disagree": 1}, "on_each_pair's_order": {"agree": 1, "disagree": 0}}, "all methods": {"on_each_member's_sign": {"agree": 1, "disagree": 1}, "on_each_pair's_order": {"agree": 1, "disagree": 0}}, "HSE06-D3(BJ) against r²SCAN+rVV10": {"on_each_member's_sign": {"agree": 2, "disagree": 0}, "on_each_pair's_order": {"agree": 1, "disagree": 0}, "mean_difference": 0.045, "mean_absolute_difference_as_percent_of_the_mean_size": 16.1, "mean_absolute_difference_in_changes_between_members_as_percent_of_their_mean_size": 12.5}, "rev-vdW-DF2 against r²SCAN+rVV10": {"on_each_member's_sign": {"agree": 1, "disagree": 1}, "on_each_pair's_order": {"agree": 1, "disagree": 0}, "mean_difference": -0.085, "mean_absolute_difference_as_percent_of_the_mean_size": 30.4, "mean_absolute_difference_in_changes_between_members_as_percent_of_their_mean_size": 22.5}, "RPBE against r²SCAN+rVV10": {"on_each_member's_sign": {"agree": 2, "disagree": 0}, "on_each_pair's_order": {"agree": 1, "disagree": 0}, "mean_difference": -0.08, "mean_absolute_difference_as_percent_of_the_mean_size": 28.6, "mean_absolute_difference_in_changes_between_members_as_percent_of_their_mean_size": 35.0}}}, {"quantity": "the largest rise on the whole way from the reactants to the products, any desorption included, in eV", "methods_and_checks": [{"for": ["4H-SiC, at a surface C atom"], "about": "Plane-wave PAW DFT on slabs in VASP 6.6.1, with no zero-point terms. A learned potential proposed the structures, r²SCAN+rVV10 converged them, and any other method is a single point on those. This sort of step missed our check against measurements. Against 3 measured activation energies for an H atom to take hydrogen from silicon or diamond, with zero-point terms added and the lowest of our mechanisms for each, r²SCAN+rVV10 was off by 0.15 eV on average (131% of their mean size), and too low in each. Most of that error is diamond's, as silicon has almost no barrier. These checks, and any counts of repeated searches, are from calculations in our DFT code, another code. On our DFT code's structures for 81 cases, VASP's barriers and energies differed from that code's by a mean 0.016 eV in r²SCAN+rVV10 (1.4% of their mean size), by 0.009 eV or less in HSE06-D3(BJ) and RPBE (under 1%), and by 0.031 eV in rev-vdW-DF2 (3%). In the 38 quickest of 64 cases that were repeated whole, r²SCAN+rVV10's values differed by a median 0.013 eV (1%). But three of those searches ended with another path or site, and had values up to fourfold, or 1.5 eV, apart. RPBE has no dispersion term, so can put a state that dispersion binds, as it does a large adsorbed molecule, far too high. The methods' agreement is therefore also counted without it. A value “on a cluster” is a hybrid's on the slab, corrected to the named method on a cluster that is cut from it, and so isn't independent of that hybrid's."}, {"for": ["AlN, at a surface N atom, with one top atom in four uncovered"], "about": "Plane-wave PAW DFT on slabs in VASP 6.6.1, with no zero-point terms. A learned potential proposed the structures, r²SCAN+rVV10 converged them, and any other method is a single point on those. This sort of step missed our check against measurements. Against 3 measured activation energies for an H atom to take hydrogen from silicon or diamond, with zero-point terms added and the lowest of our mechanisms for each, r²SCAN+rVV10 was off by 0.15 eV on average (131% of their mean size), and too low in each. Most of that error is diamond's, as silicon has almost no barrier. These checks, and any counts of repeated searches, are from calculations in our DFT code, another code. On our DFT code's structures for 81 cases, VASP's barriers and energies differed from that code's by a mean 0.016 eV in r²SCAN+rVV10 (1.4% of their mean size), by 0.009 eV or less in HSE06-D3(BJ) and RPBE (under 1%), and by 0.031 eV in rev-vdW-DF2 (3%). In the 38 quickest of 64 cases that were repeated whole, r²SCAN+rVV10's values differed by a median 0.013 eV (1%). But three of those searches ended with another path or site, and had values up to fourfold, or 1.5 eV, apart. RPBE has no dispersion term, so can put a state that dispersion binds, as it does a large adsorbed molecule, far too high. The methods' agreement is therefore also counted without it."}], "members": [{"member": "4H-SiC, at a surface C atom", "r²SCAN+rVV10": 0.22, "CCSD(T) on a cluster": 0.3, "HSE06-D3(BJ)": 0.24, "rev-vdW-DF2": 0.23, "RPBE": 0.1, "ωB97M-V on a cluster": 0.3}, {"member": "AlN, at a surface N atom, with one top atom in four uncovered", "note": "Its own record lists a doubt. It counts from the gas bound at another site.", "r²SCAN+rVV10": 0.48, "HSE06-D3(BJ)": 0.5, "rev-vdW-DF2": 0.44, "RPBE": 0.33}], "agreement": {"margin": 0.03, "all methods but CCSD(T) on a cluster and RPBE and ωB97M-V on a cluster": {"on_each_member's_sign": {"agree": 2, "disagree": 0}, "on_each_pair's_order": {"agree": 1, "disagree": 0}}, "all methods": {"on_each_member's_sign": {"agree": 2, "disagree": 0}, "on_each_pair's_order": {"agree": 1, "disagree": 0}}, "HSE06-D3(BJ) against r²SCAN+rVV10": {"on_each_member's_sign": {"agree": 2, "disagree": 0}, "on_each_pair's_order": {"agree": 1, "disagree": 0}, "mean_difference": 0.02, "mean_absolute_difference_as_percent_of_the_mean_size": 5.7, "mean_absolute_difference_in_changes_between_members_as_percent_of_their_mean_size": 0.0}, "rev-vdW-DF2 against r²SCAN+rVV10": {"on_each_member's_sign": {"agree": 2, "disagree": 0}, "on_each_pair's_order": {"agree": 1, "disagree": 0}, "mean_difference": -0.015, "mean_absolute_difference_as_percent_of_the_mean_size": 7.1, "mean_absolute_difference_in_changes_between_members_as_percent_of_their_mean_size": 19.2}, "RPBE against r²SCAN+rVV10": {"on_each_member's_sign": {"agree": 2, "disagree": 0}, "on_each_pair's_order": {"agree": 1, "disagree": 0}, "mean_difference": -0.135, "mean_absolute_difference_as_percent_of_the_mean_size": 38.6, "mean_absolute_difference_in_changes_between_members_as_percent_of_their_mean_size": 11.5}}}, {"quantity": "the saddle's energy from the gas, in eV", "methods_and_checks": [{"for": ["4H-SiC, at a surface C atom"], "about": "Plane-wave PAW DFT on slabs in VASP 6.6.1, with no zero-point terms. A learned potential proposed the structures, r²SCAN+rVV10 converged them, and any other method is a single point on those. This sort of step missed our check against measurements. Against 3 measured activation energies for an H atom to take hydrogen from silicon or diamond, with zero-point terms added and the lowest of our mechanisms for each, r²SCAN+rVV10 was off by 0.15 eV on average (131% of their mean size), and too low in each. Most of that error is diamond's, as silicon has almost no barrier. These checks, and any counts of repeated searches, are from calculations in our DFT code, another code. On our DFT code's structures for 81 cases, VASP's barriers and energies differed from that code's by a mean 0.016 eV in r²SCAN+rVV10 (1.4% of their mean size), by 0.009 eV or less in HSE06-D3(BJ) and RPBE (under 1%), and by 0.031 eV in rev-vdW-DF2 (3%). In the 38 quickest of 64 cases that were repeated whole, r²SCAN+rVV10's values differed by a median 0.013 eV (1%). But three of those searches ended with another path or site, and had values up to fourfold, or 1.5 eV, apart. RPBE has no dispersion term, so can put a state that dispersion binds, as it does a large adsorbed molecule, far too high. The methods' agreement is therefore also counted without it. A value “on a cluster” is a hybrid's on the slab, corrected to the named method on a cluster that is cut from it, and so isn't independent of that hybrid's."}, {"for": ["AlN, at a surface N atom, with one top atom in four uncovered"], "about": "Plane-wave PAW DFT on slabs in VASP 6.6.1, with no zero-point terms. A learned potential proposed the structures, r²SCAN+rVV10 converged them, and any other method is a single point on those. This sort of step missed our check against measurements. Against 3 measured activation energies for an H atom to take hydrogen from silicon or diamond, with zero-point terms added and the lowest of our mechanisms for each, r²SCAN+rVV10 was off by 0.15 eV on average (131% of their mean size), and too low in each. Most of that error is diamond's, as silicon has almost no barrier. These checks, and any counts of repeated searches, are from calculations in our DFT code, another code. On our DFT code's structures for 81 cases, VASP's barriers and energies differed from that code's by a mean 0.016 eV in r²SCAN+rVV10 (1.4% of their mean size), by 0.009 eV or less in HSE06-D3(BJ) and RPBE (under 1%), and by 0.031 eV in rev-vdW-DF2 (3%). In the 38 quickest of 64 cases that were repeated whole, r²SCAN+rVV10's values differed by a median 0.013 eV (1%). But three of those searches ended with another path or site, and had values up to fourfold, or 1.5 eV, apart. RPBE has no dispersion term, so can put a state that dispersion binds, as it does a large adsorbed molecule, far too high. The methods' agreement is therefore also counted without it."}], "members": [{"member": "4H-SiC, at a surface C atom", "r²SCAN+rVV10": -0.08, "CCSD(T) on a cluster": 0.18, "HSE06-D3(BJ)": -0.01, "rev-vdW-DF2": -0.24, "RPBE": 0.1, "ωB97M-V on a cluster": 0.16}, {"member": "AlN, at a surface N atom, with one top atom in four uncovered", "note": "Its own record lists a doubt.", "r²SCAN+rVV10": -0.09, "HSE06-D3(BJ)": 0.02, "rev-vdW-DF2": -0.26, "RPBE": 0.15}], "agreement": {"margin": 0.03, "all methods but CCSD(T) on a cluster and RPBE and ωB97M-V on a cluster": {"on_each_member's_sign": {"agree": 0, "disagree": 0, "too_close_to_tell": 2}, "on_each_pair's_order": {"agree": 0, "disagree": 0, "too_close_to_tell": 1}}, "all methods": {"on_each_member's_sign": {"agree": 0, "disagree": 2}, "on_each_pair's_order": {"agree": 0, "disagree": 0, "too_close_to_tell": 1}}, "HSE06-D3(BJ) against r²SCAN+rVV10": {"on_each_member's_sign": {"agree": 0, "disagree": 0, "too_close_to_tell": 2}, "on_each_pair's_order": {"agree": 0, "disagree": 0, "too_close_to_tell": 1}, "mean_difference": 0.09, "mean_absolute_difference_as_percent_of_the_mean_size": 105.9, "mean_absolute_difference_in_changes_between_members_as_percent_of_their_mean_size": null}, "rev-vdW-DF2 against r²SCAN+rVV10": {"on_each_member's_sign": {"agree": 2, "disagree": 0}, "on_each_pair's_order": {"agree": 0, "disagree": 0, "too_close_to_tell": 1}, "mean_difference": -0.165, "mean_absolute_difference_as_percent_of_the_mean_size": 194.1, "mean_absolute_difference_in_changes_between_members_as_percent_of_their_mean_size": null}, "RPBE against r²SCAN+rVV10": {"on_each_member's_sign": {"agree": 0, "disagree": 2}, "on_each_pair's_order": {"agree": 0, "disagree": 0, "too_close_to_tell": 1}, "mean_difference": 0.21, "mean_absolute_difference_as_percent_of_the_mean_size": 247.1, "mean_absolute_difference_in_changes_between_members_as_percent_of_their_mean_size": null}}}, {"quantity": "the adsorption energy, in eV", "methods_and_checks": [{"for": ["4H-SiC, at a surface C atom"], "about": "Plane-wave PAW DFT on slabs in VASP 6.6.1, with no zero-point terms. A learned potential proposed the structures, r²SCAN+rVV10 converged them, and any other method is a single point on those. This sort of step missed our check against measurements. Against 3 measured activation energies for an H atom to take hydrogen from silicon or diamond, with zero-point terms added and the lowest of our mechanisms for each, r²SCAN+rVV10 was off by 0.15 eV on average (131% of their mean size), and too low in each. Most of that error is diamond's, as silicon has almost no barrier. These checks, and any counts of repeated searches, are from calculations in our DFT code, another code. On our DFT code's structures for 81 cases, VASP's barriers and energies differed from that code's by a mean 0.016 eV in r²SCAN+rVV10 (1.4% of their mean size), by 0.009 eV or less in HSE06-D3(BJ) and RPBE (under 1%), and by 0.031 eV in rev-vdW-DF2 (3%). In the 38 quickest of 64 cases that were repeated whole, r²SCAN+rVV10's values differed by a median 0.013 eV (1%). But three of those searches ended with another path or site, and had values up to fourfold, or 1.5 eV, apart. RPBE has no dispersion term, so can put a state that dispersion binds, as it does a large adsorbed molecule, far too high. The methods' agreement is therefore also counted without it. A value “on a cluster” is a hybrid's on the slab, corrected to the named method on a cluster that is cut from it, and so isn't independent of that hybrid's."}, {"for": ["AlN, at a surface N atom, with one top atom in four uncovered"], "about": "Plane-wave PAW DFT on slabs in VASP 6.6.1, with no zero-point terms. A learned potential proposed the structures, r²SCAN+rVV10 converged them, and any other method is a single point on those. This sort of step missed our check against measurements. Against 3 measured activation energies for an H atom to take hydrogen from silicon or diamond, with zero-point terms added and the lowest of our mechanisms for each, r²SCAN+rVV10 was off by 0.15 eV on average (131% of their mean size), and too low in each. Most of that error is diamond's, as silicon has almost no barrier. These checks, and any counts of repeated searches, are from calculations in our DFT code, another code. On our DFT code's structures for 81 cases, VASP's barriers and energies differed from that code's by a mean 0.016 eV in r²SCAN+rVV10 (1.4% of their mean size), by 0.009 eV or less in HSE06-D3(BJ) and RPBE (under 1%), and by 0.031 eV in rev-vdW-DF2 (3%). In the 38 quickest of 64 cases that were repeated whole, r²SCAN+rVV10's values differed by a median 0.013 eV (1%). But three of those searches ended with another path or site, and had values up to fourfold, or 1.5 eV, apart. RPBE has no dispersion term, so can put a state that dispersion binds, as it does a large adsorbed molecule, far too high. The methods' agreement is therefore also counted without it."}], "members": [{"member": "4H-SiC, at a surface C atom", "r²SCAN+rVV10": -0.16, "CCSD(T) on a cluster": -0.13, "HSE06-D3(BJ)": -0.16, "rev-vdW-DF2": -0.19, "RPBE": 0.03, "ωB97M-V on a cluster": -0.14}, {"member": "AlN, at a surface N atom, with one top atom in four uncovered", "note": "Its own record lists a doubt.", "r²SCAN+rVV10": -0.57, "HSE06-D3(BJ)": -0.48, "rev-vdW-DF2": -0.69, "RPBE": -0.18}], "agreement": {"margin": 0.03, "all methods but CCSD(T) on a cluster and RPBE and ωB97M-V on a cluster": {"on_each_member's_sign": {"agree": 2, "disagree": 0}, "on_each_pair's_order": {"agree": 1, "disagree": 0}}, "all methods": {"on_each_member's_sign": {"agree": 1, "disagree": 0, "too_close_to_tell": 1}, "on_each_pair's_order": {"agree": 1, "disagree": 0}}, "HSE06-D3(BJ) against r²SCAN+rVV10": {"on_each_member's_sign": {"agree": 2, "disagree": 0}, "on_each_pair's_order": {"agree": 1, "disagree": 0}, "mean_difference": 0.045, "mean_absolute_difference_as_percent_of_the_mean_size": 12.3, "mean_absolute_difference_in_changes_between_members_as_percent_of_their_mean_size": 22.0}, "rev-vdW-DF2 against r²SCAN+rVV10": {"on_each_member's_sign": {"agree": 2, "disagree": 0}, "on_each_pair's_order": {"agree": 1, "disagree": 0}, "mean_difference": -0.075, "mean_absolute_difference_as_percent_of_the_mean_size": 20.5, "mean_absolute_difference_in_changes_between_members_as_percent_of_their_mean_size": 22.0}, "RPBE against r²SCAN+rVV10": {"on_each_member's_sign": {"agree": 1, "disagree": 0, "too_close_to_tell": 1}, "on_each_pair's_order": {"agree": 1, "disagree": 0}, "mean_difference": 0.29, "mean_absolute_difference_as_percent_of_the_mean_size": 79.5, "mean_absolute_difference_in_changes_between_members_as_percent_of_their_mean_size": 48.8}}}, {"quantity": "the reaction energy, in eV", "methods_and_checks": [{"for": ["4H-SiC, at a surface C atom"], "about": "Plane-wave PAW DFT on slabs in VASP 6.6.1, with no zero-point terms. A learned potential proposed the structures, r²SCAN+rVV10 converged them, and any other method is a single point on those. This sort of step missed our check against measurements. Against 3 measured activation energies for an H atom to take hydrogen from silicon or diamond, with zero-point terms added and the lowest of our mechanisms for each, r²SCAN+rVV10 was off by 0.15 eV on average (131% of their mean size), and too low in each. Most of that error is diamond's, as silicon has almost no barrier. These checks, and any counts of repeated searches, are from calculations in our DFT code, another code. On our DFT code's structures for 81 cases, VASP's barriers and energies differed from that code's by a mean 0.016 eV in r²SCAN+rVV10 (1.4% of their mean size), by 0.009 eV or less in HSE06-D3(BJ) and RPBE (under 1%), and by 0.031 eV in rev-vdW-DF2 (3%). In the 38 quickest of 64 cases that were repeated whole, r²SCAN+rVV10's values differed by a median 0.013 eV (1%). But three of those searches ended with another path or site, and had values up to fourfold, or 1.5 eV, apart. RPBE has no dispersion term, so can put a state that dispersion binds, as it does a large adsorbed molecule, far too high. The methods' agreement is therefore also counted without it. A value “on a cluster” is a hybrid's on the slab, corrected to the named method on a cluster that is cut from it, and so isn't independent of that hybrid's."}, {"for": ["AlN, at a surface N atom, with one top atom in four uncovered"], "about": "Plane-wave PAW DFT on slabs in VASP 6.6.1, with no zero-point terms. A learned potential proposed the structures, r²SCAN+rVV10 converged them, and any other method is a single point on those. This sort of step missed our check against measurements. Against 3 measured activation energies for an H atom to take hydrogen from silicon or diamond, with zero-point terms added and the lowest of our mechanisms for each, r²SCAN+rVV10 was off by 0.15 eV on average (131% of their mean size), and too low in each. Most of that error is diamond's, as silicon has almost no barrier. These checks, and any counts of repeated searches, are from calculations in our DFT code, another code. On our DFT code's structures for 81 cases, VASP's barriers and energies differed from that code's by a mean 0.016 eV in r²SCAN+rVV10 (1.4% of their mean size), by 0.009 eV or less in HSE06-D3(BJ) and RPBE (under 1%), and by 0.031 eV in rev-vdW-DF2 (3%). In the 38 quickest of 64 cases that were repeated whole, r²SCAN+rVV10's values differed by a median 0.013 eV (1%). But three of those searches ended with another path or site, and had values up to fourfold, or 1.5 eV, apart. RPBE has no dispersion term, so can put a state that dispersion binds, as it does a large adsorbed molecule, far too high. The methods' agreement is therefore also counted without it."}], "members": [{"member": "4H-SiC, at a surface C atom", "r²SCAN+rVV10": -0.41, "CCSD(T) on a cluster": -0.33, "HSE06-D3(BJ)": -0.39, "rev-vdW-DF2": -0.5, "RPBE": -0.51, "ωB97M-V on a cluster": -0.36}, {"member": "AlN, at a surface N atom, with one top atom in four uncovered", "note": "Its own record lists a doubt.", "r²SCAN+rVV10": -0.08, "HSE06-D3(BJ)": -0.01, "rev-vdW-DF2": -0.24, "RPBE": -0.22}], "agreement": {"margin": 0.03, "all methods but CCSD(T) on a cluster and RPBE and ωB97M-V on a cluster": {"on_each_member's_sign": {"agree": 1, "disagree": 0, "too_close_to_tell": 1}, "on_each_pair's_order": {"agree": 1, "disagree": 0}}, "all methods": {"on_each_member's_sign": {"agree": 1, "disagree": 0, "too_close_to_tell": 1}, "on_each_pair's_order": {"agree": 1, "disagree": 0}}, "HSE06-D3(BJ) against r²SCAN+rVV10": {"on_each_member's_sign": {"agree": 1, "disagree": 0, "too_close_to_tell": 1}, "on_each_pair's_order": {"agree": 1, "disagree": 0}, "mean_difference": 0.045, "mean_absolute_difference_as_percent_of_the_mean_size": 18.4, "mean_absolute_difference_in_changes_between_members_as_percent_of_their_mean_size": 15.2}, "rev-vdW-DF2 against r²SCAN+rVV10": {"on_each_member's_sign": {"agree": 2, "disagree": 0}, "on_each_pair's_order": {"agree": 1, "disagree": 0}, "mean_difference": -0.125, "mean_absolute_difference_as_percent_of_the_mean_size": 51.0, "mean_absolute_difference_in_changes_between_members_as_percent_of_their_mean_size": 21.2}, "RPBE against r²SCAN+rVV10": {"on_each_member's_sign": {"agree": 2, "disagree": 0}, "on_each_pair's_order": {"agree": 1, "disagree": 0}, "mean_difference": -0.12, "mean_absolute_difference_as_percent_of_the_mean_size": 49.0, "mean_absolute_difference_in_changes_between_members_as_percent_of_their_mean_size": 12.1}}}]}